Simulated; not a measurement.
{"formula": "RhO(OH)", "space_group": "Pmn2_1", "property": "spin–orbit splittings at the band edges", "method": {"name": "r²SCAN with spin–orbit coupling", "program": "dft", "known_error": "In our tests on 11 semiconductors with no atom heavier than tellurium, r²SCAN's split-off energies were typically 5% under the measured ones (in Carrier and Wei, arXiv:cond-mat/0403409), while its gaps are usually too narrow, and its spin splittings have had only one test against measurement (Sakano et al., arXiv:1205.3005)."}, "notes": ["The bands, and so the gap, were made self-consistent with spin–orbit coupling, with no atom moved.", "Coordinates of k are in the reciprocal axes of the conventional cell.", "The remaining notes are on the crystal's structure and ground state.", "In our tests on compounds of Rh, Ir, Pd, Pt or Au with oxygen or a halogen, the gap in r²SCAN was typically 30 to 50% narrower than HSE06's, which may itself be too wide."], "values": {"r²SCAN_gap_without_the_coupling_eV": 1.36, "r²SCAN_gap_with_the_coupling_eV": 1.34, "valence_top_at": "near k = (0.42, 0, 0.25)", "conduction_bottom_at": "near k = (0, 0, 0.15)", "valence_spin_splitting_meV": 18, "conduction_spin_splitting_meV": 0}, "structure": {"cell": {"a": 3.094, "b": 4.312, "c": 4.937}, "sites": [["Rh", "2a", 0, 0.2424, 0], ["O", "2a", 0, 0.0178, 0.362], ["O", "2a", 0, 0.4853, 0.6405], ["H", "2a", 0, 0.2848, 0.5143]], "relaxed_in": "r²SCAN", "starting_structure": "a calculated one from the Open Quantum Materials Database"}, "ground_state": {"method": "r²SCAN", "program": "dft", "energy_above_hull_meV_per_atom": 0, "magnetic_order": "none"}, "notes_on_the_results": {"notes": ["Without the coupling, neither edge is a threefold level that lies clear of the other bands, so no split-off energy is given.", "Spins at the valence edge: the band's two branches lie 18 meV apart, with their spins along [0 1 0]. The edge is a valley away from the k-points at which time reversal makes them meet, so it has no linear coefficient.", "Spins at the conduction edge: the band's two branches lie within 1 meV of each other. The edge lies 0.186 Å⁻¹ from Γ, where time reversal makes them meet, and 23 meV lower than the band there. That is more than the splitting, so the edge has been moved by something else, and no linear coefficient describes it."]}, "run_times": {"this_property": ["r²SCAN+SOC single point with band energies (8 atoms, 144 k-points, with a search for the band edges over many further k-points): 12 s on 16 vCPUs (Intel Xeon)."]}}